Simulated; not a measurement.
{"formula": "CsLiCeO3", "space_group": "Cmcm", "property": "electric field gradients and quadrupole couplings", "method": {"name": "r²SCAN", "program": "dft", "known_error": "In our tests on 74 crystals, 83 quadrupole couplings of various elements lay typically 10% from the measured ones, and within 25% four times in five, though small ones can be far off."}, "notes": ["The gradients are for atoms at rest. Vzz is the tensor's principal value of largest size. A coupling is the size of eQVzz/h, for the isotope's tabulated quadrupole moment Q (Stone, IAEA, INDC(NDS)-0833, 2021). A site's number counts its element's sites in the structure's order.", "Spin–orbit coupling is left out, which can move the gradients at and beside Ce. In our tests it moved some heavy elements' by next to nothing, and Bi's in Bi₂Se₃ by over half.", "The remaining notes are on the crystal's structure and ground state.", "The gap in r²SCAN is typically 20 to 30% too narrow, by our tests."], "caution": "Some of these results are doubtful; see the notes after them.", "values": {"sites": {"Cs": {"Vzz_1e21_V_per_m2": 10.1, "asymmetry": 0.41, "isotope": "133Cs", "quadrupole_coupling_size_MHz": 0.837, "highest_NQR_line_MHz": 0.176}, "Li": {"Vzz_1e21_V_per_m2": 0.144, "asymmetry": 0.74, "Vzz_axis": "along b", "isotope": "7Li", "quadrupole_coupling_size_MHz": 0.139, "highest_NQR_line_MHz": 0.076}, "Ce": {"Vzz_1e21_V_per_m2": 25.0, "asymmetry": 0.64}, "O1": {"Vzz_1e21_V_per_m2": -0.67, "asymmetry": 0.74, "isotope": "17O", "quadrupole_coupling_size_MHz": 0.414, "highest_NQR_line_MHz": 0.114}, "O2": {"Vzz_1e21_V_per_m2": -0.36, "asymmetry": 0.96, "isotope": "17O", "quadrupole_coupling_size_MHz": 0.22, "highest_NQR_line_MHz": 0.059}}}, "structure": {"cell": {"a": 3.591, "b": 13.016, "c": 9.01}, "sites": [["Cs", "4c", 0, 0.2653, 0.25], ["Li", "4c", 0, 0.5425, 0.25], ["Ce", "4a", 0, 0, 0], ["O", "4c", 0, 0.9705, 0.25], ["O", "8f", 0, 0.4001, 0.5534]], "relaxed_in": "r²SCAN", "starting_structure": "a calculated one from the Alexandria database"}, "ground_state": {"method": "r²SCAN", "program": "dft", "energy_above_hull_meV_per_atom": 0, "magnetic_order": "none"}, "notes_on_the_results": {"notes": ["Where the asymmetry is near 1, Vzz's sign and axis say little."]}, "run_times": {"this_property": ["r²SCAN single point with electric field gradients (12 atoms, 180 k-points): 47 s on 4 vCPUs (Intel Xeon)."]}}